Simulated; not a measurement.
{"title": "an adsorbed MoF₅ taking F from the terrace, and leaving as MoF₆, on Mo(110) with 9 F on the cell's terrace", "sort": "a metal adatom's uptake of a ligand, and its desorption", "process": "chemical etching, by neutral molecules or atoms in a vacuum, with no ions, light or solvent", "equation": "*MoF₅ + *F → MoF₆(g)", "notation": "A star marks an atom or group that is bound to the metal, and (g) one molecule in the gas. The adatom is written with every ligand that touches it, whether or not that also touches the terrace.", "surface": "Mo(110), with one Mo adatom as *MoF₅, and 9 further F on the terrace in each cell (8.0 per nm²). A learned potential relaxed 240 arrangements, and DFT 3 of the lowest that have just those ligands on the adatom, a further F near it and a whole terrace. The lowest that kept those ligands and the terrace in DFT is used, and another form may be lower.", "series": [{"series": "A metal's adatom takes a ligand from the terrace and desorbs (the element that it takes: F; the atoms of that element that it already has: 5; its other ligands, which are O atoms: 0; the atoms of that element on the cell's terrace: 9)", "what_changes": "the metal and its face", "here": "Mo on Mo(110)"}, {"series": "A metal's adatom takes a ligand from the terrace and desorbs (the metal and its face: Mo on Mo(110); the element that it takes: F; its other ligands, which are O atoms: 0; the atoms of that element on the cell's terrace: 9)", "what_changes": "the atoms of that element that it already has", "here": 5}, {"series": "A metal's adatom takes a ligand from the terrace and desorbs (the metal and its face: Mo on Mo(110); the element that it takes: F; the atoms of that element that it already has: 5; its other ligands, which are O atoms: 0)", "what_changes": "the atoms of that element on the cell's terrace", "here": 9}], "method": {"slab": "The slab was cut from the bulk crystal, with 4 atomic layers. The lowest 2 are held at the bulk's places. For this record DFT relaxed all but the 32 held atoms of the slab's 79 (Mo₆₅F₁₄), in a periodic cell of 10.89 by 10.89 Å at 109° (1.12 nm²) that is 22.5 Å high.", "dft": "Plane-wave PAW DFT, with a cutoff of 570 eV (around which the plane waves fade out), a 3×3 mesh of k-points centred on Γ, Gaussian smearing of 0.2 eV and a dipole correction. Each gas is one molecule in a box, at the same cutoff. Structures were converged on r²SCAN+rVV10's own forces, to 0.03 eV/Å unless a doubt says otherwise, by our optimiser, in which a learned potential only chooses the next point. Each energy is then a single point with a search for lower electronic states, magnetic ones included. The values in rev-vdW-DF2 and RPBE are such single points on r²SCAN+rVV10's structures, and not those methods' own minima or saddles. RPBE has no dispersion term, so can put a state that dispersion binds, as it does a large adsorbed molecule, far too high.", "search": "Paths were searched with the potential PET-MAD (PET-MAD-S 1.6, learned from r²SCAN without spin), with D3(BJ) added. From 6 choices of reacting atoms it relaxed 389 poses with the bonds half made, tried to climb from 29 of them to saddles, and drove the bonds from 40 other starts, and found 35 paths, repeats included. The choices were of these sorts: with F pulled along the terrace; with F pulled off the terrace. 4 of the lowest paths were then tried in DFT. The record gives the lowest, preferring those without side reactions. Each saddle has a negative curvature in DFT, and was followed down on both sides. A lower path, or another reaction altogether, may exist. Beside those counts, a second search from 52 new starts, with another learned potential, offered DFT four further paths. A further search with the first potential set a terrace's F down all around the group, and pulled it in from 8 places where it came to rest. That gave no path, or none that looked clearly better, for DFT to follow. The path leaves out a move of over 1 Å on the terrace. So a learned potential tried 226 hops, turns and uptakes, in search of a whole route, with any minima that the terrace's symmetry or an exchange of like atoms relates taken as one. That gave none that DFT confirmed. DFT tried and failed to follow 1 route to a sound product.", "zero_point_terms": "They are harmonic, from the vibrations of 9 atoms at and around the reacting bonds, with all the others held.", "warnings": "The optimiser's points go through the program's interface for dynamics, which can warn of a trajectory's energy whenever the search jumps to an unrelated structure. A real change of electronic state at a given structure shows against its single point, and is then listed as a doubt."}, "known_errors": ["This sort of step hasn't been checked against measurements. In a related check of 14 measured bonds of H, O, Cl and I atoms to metals, r²SCAN+rVV10 overbound by a mean 12% (28% in the four with a halogen), where RPBE erred by 5%.", "In 25 such steps whose site and path were searched again, from other seeds and harder, the barrier moved by a mean 0.09 eV (16%). It fell by 0.1 to 0.2 eV in four, and rose by 0.1 to 0.5 eV in six. ", "Energies are electronic ones, extrapolated to no smearing, with no zero-point, thermal or entropy terms and no spin–orbit coupling. They hold for this slab and coverage, and the slab's size wasn't varied for this case.", "The adatom stands for one that a step edge, an ion or earlier etching has supplied, and the cost of making it isn't included. Real metals often etch through a thicker reacted layer, or as dimers and trimers, which weren't calculated."], "doubts": ["Some of these results are doubtful; see the notes after them."], "reacting_bonds": {"mechanism_searched": "The adatom binds one more F, which may also stay bound to the terrace. The path ends at the adsorbed MoF₆, if that has a minimum, and the desorption is then given only as an energy.", "bonds_to_form": ["Mo65–F73"], "bonds_free_to_break_or_stay": ["Mo52–F73"]}, "outcome": "One saddle was found on the path. The step's largest rise is from the surface before the step to the products apart. The path's end is barely a minimum, and would hardly last. At the path's end the new ligand is on 1 terrace atom.", "values": [{"quantity": "barrier", "definition": "The energy of the saddle less that of the surface before the step.", "eV": {"r²SCAN+rVV10": 1.22, "rev-vdW-DF2": 1.16, "RPBE": 1.42}, "agreement": "The slab's 2 methods with dispersion span 0.06 eV, or 5% of r²SCAN+rVV10's value.", "zero_point_term_to_add_eV": {"r²SCAN+rVV10": 0.0}}, {"quantity": "reverse barrier", "definition": "The energy of the saddle less that of the path's end.", "eV": {"r²SCAN+rVV10": 0.01, "rev-vdW-DF2": 0.01, "RPBE": 0.03}, "agreement": "The slab's 2 methods with dispersion span 0.00 eV.", "zero_point_term_to_add_eV": {"r²SCAN+rVV10": -0.01}}, {"quantity": "largest rise", "definition": "Each method's own largest rise from one state to a later one, between the reactants and the products, among the states that it calculated. In r²SCAN+rVV10 it's from the surface before the step to the products apart.", "eV": {"r²SCAN+rVV10": 4.75, "rev-vdW-DF2": 3.82, "RPBE": 2.16}, "agreement": "The slab's 2 methods with dispersion span 0.93 eV, or 20% of r²SCAN+rVV10's value.", "zero_point_term_to_add_eV": {"r²SCAN+rVV10": 0.02}}, {"quantity": "reaction energy", "definition": "The energy of the products apart less that of the surface before the step. It's negative where the step releases energy. The surface after is the lowest of 3 relaxed forms.", "eV": {"r²SCAN+rVV10": 4.75, "rev-vdW-DF2": 3.82, "RPBE": 2.16}, "agreement": "The slab's 2 methods with dispersion agree on the sign, and span 0.93 eV, or 20% of r²SCAN+rVV10's value. RPBE, without dispersion, has the same sign as r²SCAN+rVV10.", "zero_point_term_to_add_eV": {"r²SCAN+rVV10": 0.02}}, {"quantity": "reaction energy before anything leaves", "definition": "The energy of the path's end less that of the surface before the step. The path's end may not be the adsorbed product's lowest form.", "eV": {"r²SCAN+rVV10": 1.21, "rev-vdW-DF2": 1.14, "RPBE": 1.38}, "agreement": "The slab's 2 methods with dispersion agree on the sign, and span 0.07 eV, or 6% of r²SCAN+rVV10's value. RPBE, without dispersion, has the same sign as r²SCAN+rVV10.", "zero_point_term_to_add_eV": {"r²SCAN+rVV10": 0.01}}, {"quantity": "desorption energy of what leaves", "definition": "The energy of the products apart less that of the path's end. It includes the surface's relaxation afterwards, and no barrier to it was searched for. The path's end may not be the adsorbed product's lowest form.", "eV": {"r²SCAN+rVV10": 3.54, "rev-vdW-DF2": 2.68, "RPBE": 0.78}, "agreement": "The slab's 2 methods with dispersion agree on the sign, and span 0.86 eV, or 24% of r²SCAN+rVV10's value. RPBE, without dispersion, has the same sign as r²SCAN+rVV10.", "zero_point_term_to_add_eV": {"r²SCAN+rVV10": 0.01}}, {"quantity": "reaction energy to the lowest adsorbed product found", "definition": "The energy of the lowest adsorbed product found, less that of the surface before the step. It came from a later check, which compared the minima that DFT had already met with any new ones that a learned potential proposed and DFT relaxed. No path to it is given. In it the adatom is on 3 terrace atoms, and has F at 1.90 Å (clear of the terrace), F at 1.98 Å (on 1 terrace atom), F at 2.00 Å (on 1 terrace atom), F at 2.04 Å (on 1 terrace atom), F at 2.20 Å (on 2 terrace atoms) and F at 2.25 Å (on 1 terrace atom).", "eV": {"r²SCAN+rVV10": 1.03, "rev-vdW-DF2": 1.02, "RPBE": 1.33}, "agreement": "The slab's 2 methods with dispersion agree on the sign, and span 0.01 eV, or 1% of r²SCAN+rVV10's value. RPBE, without dispersion, has the same sign as r²SCAN+rVV10."}, {"quantity": "desorption energy from the lowest adsorbed product found", "definition": "The energy of the products apart less that of this adsorbed product. No barrier to it was searched for.", "eV": {"r²SCAN+rVV10": 3.72, "rev-vdW-DF2": 2.8, "RPBE": 0.83}, "agreement": "The slab's 2 methods with dispersion agree on the sign, and span 0.92 eV, or 25% of r²SCAN+rVV10's value. RPBE, without dispersion, has the same sign as r²SCAN+rVV10."}], "rate_constants": {"about": "log₁₀ of rates in s⁻¹ over one saddle at one site, by harmonic transition-state theory. Each takes its method's energies, and r²SCAN+rVV10's quantum vibrations of the atoms that the zero-point terms cover, with those under 50 cm⁻¹ raised to that. The spread is that of the methods with dispersion. It isn't the whole error, since tunnelling, other paths, anharmonic motion and the other atoms' entropy are left out. None is given where a barrier is too low for the theory, or from a molecule that the method binds by under 3kT. They haven't been checked against measurements, and aren't rates of growth or etching.", "tables": [{"of": "From the surface before the step over the saddle. The products lie above this saddle, so the whole step can be far slower.", "rates": [{"celsius": 25, "log10_per_second": {"r²SCAN+rVV10": -8.6, "rev-vdW-DF2": -7.6, "RPBE": -12.0}, "spread_in_decades": 1.0}, {"celsius": 250, "log10_per_second": {"r²SCAN+rVV10": 0.2, "rev-vdW-DF2": 0.8, "RPBE": -1.7}, "spread_in_decades": 0.6}, {"celsius": 600, "log10_per_second": {"r²SCAN+rVV10": 4.9, "rev-vdW-DF2": 5.3, "RPBE": 3.8}, "spread_in_decades": 0.4}]}]}, "notes": ["Where two minima follow each other on the path, the saddle between them wasn't located. They can differ in conformation or in bonding.", "In the surface after the step the other adsorbed F atoms are in the lowest arrangement that was relaxed for this record, so the energies to the gas include their rearranging."], "states": {"about": "All of these are r²SCAN+rVV10's, unless a key names another method. An atom's number is its place in the cell, and a bonded neighbour is any atom within about 1.3 times the sum of the covalent radii, which at a saddle can be a mere contact. Energies count from the surface before the step, with any arriving gas far away. An imaginary wavenumber is from DFT's curvature along a direction that the optimiser's model gave, so its size is a lower limit. Atoms' moments are Hirshfeld's. Where a molecule has no bound empty level, its LUMO is a state of its box. A d band's centre is taken from 10 eV below the Fermi level to 5 eV above. The dipole is the whole cell's, and is positive where its positive end is on top.", "in_order": [{"state": "the surface before the step", "is": "a minimum", "energy_eV": 0.0, "lengths_Å": {"Mo65–F73": 4.19, "Mo52–F73": 2.1}, "bonded_neighbours_Å": {"Mo52": "F73 2.10, F79 2.26, 10 Mo at 2.61 to 3.17", "Mo65": "F66 1.88, F69 2.04, F67 2.04, F70 2.06, F68 2.06, Mo50 2.64, Mo61 2.65, Mo62 2.92, Mo49 2.94", "F73": "Mo64 2.09, Mo52 2.10"}, "bader_charges_e": {"Mo52": 0.5, "Mo65": 1.84, "F73": -0.69}, "moments_muB": {"cell": 1.0, "Mo52": 0.0, "Mo65": 1.03, "F73": 0.0}, "work_function_eV": 6.28, "d_band_centres_from_the_fermi_level_eV": {"Mo52": -0.54, "Mo65": 0.04}, "dipole_e_Å": -0.93}, {"state": "the path's start", "is": "a minimum", "energy_eV": -0.01, "lengths_Å": {"Mo65–F73": 4.92, "Mo52–F73": 2.26}, "other_bonds_since_the_reactants": "Mo63–F73 formed"}, {"state": "intermediate 1", "is": "a minimum", "energy_eV": 0.71, "lengths_Å": {"Mo65–F73": 3.37, "Mo52–F73": 4.02}, "other_bonds_since_the_reactants": "Mo57–F67, Mo60–F73 and Mo61–F73 formed, and Mo64–F77 parted"}, {"state": "the saddle", "is": "a saddle", "energy_eV": 1.22, "lengths_Å": {"Mo65–F73": 2.34, "Mo52–F73": 3.56}, "angles_deg": {"Mo52–F73–Mo65": 110}, "imaginary_wavenumber_per_cm": 52, "bonded_neighbours_Å": {"Mo52": "F79 2.25, 10 Mo at 2.52 to 3.16", "Mo65": "F66 1.90, F69 1.99, F70 2.00, F68 2.03, F67 2.15, F73 2.34, Mo61 2.51, Mo50 2.82, Mo49 2.92, Mo62 3.00", "F73": "Mo64 2.08, Mo65 2.34, Mo61 2.49"}, "bader_charges_e": {"Mo52": 0.23, "Mo65": 1.94, "F73": -0.69}, "work_function_eV": 6.13, "dipole_e_Å": -0.84, "other_bonds_since_the_reactants": "Mo57–F67 and Mo61–F73 formed"}, {"state": "the path's end", "is": "a minimum", "energy_eV": 1.21, "lengths_Å": {"Mo65–F73": 2.34, "Mo52–F73": 3.51}, "bonded_neighbours_Å": {"Mo52": "F79 2.25, 10 Mo at 2.53 to 3.16", "Mo65": "F66 1.90, F69 1.99, F70 1.99, F68 2.03, F67 2.13, F73 2.34, Mo61 2.51, Mo50 2.85, Mo49 2.89, Mo62 3.08", "F73": "Mo64 2.05, Mo65 2.34"}, "bader_charges_e": {"Mo52": 0.23, "Mo65": 1.96, "F73": -0.68}, "work_function_eV": 6.16, "dipole_e_Å": -0.86, "other_bonds_since_the_reactants": "Mo57–F67 formed"}, {"state": "the surface after the step", "is": "a minimum", "bonded_neighbours_Å": {"Mo52": "F77 2.10, 10 Mo at 2.53 to 3.14"}, "bader_charges_e": {"Mo52": 0.23}, "work_function_eV": 4.88, "dipole_e_Å": -0.05}, {"state": "the leaving gas", "is": "a molecule of MoF₆", "lengths_Å": {"Mo65–F73": 1.83}, "bonded_neighbours_Å": {"Mo65": "F68 1.83, F70 1.83, F66 1.83, F73 1.83, F67 1.83, F69 1.83", "F73": "Mo65 1.83"}, "bader_charges_e": {"Mo65": 3.25, "F73": -0.54}, "homo_lumo_gap_eV": {"r²SCAN+rVV10": 4.87}}]}, "structures": {"about": "Positions in Å of the reacting groups and the atoms that hold them, with the vacuum along +z. The minima and saddles are r²SCAN+rVV10's. The slab is periodic in its plane, so two bonded atoms may be printed a cell apart.", "the path's start": "Mo49 3.51 5.15 12.63; Mo50 2.79 7.73 12.61; Mo52 4.47 2.66 12.61; Mo57 -1.81 5.17 12.65; Mo61 0.86 5.08 12.60; Mo62 0.13 7.69 12.66; Mo63 -0.74 10.17 12.64; Mo64 1.82 2.56 12.62; Mo65 1.83 6.40 14.68; F66 1.82 6.39 16.57; F67 0.63 4.75 14.68; F68 0.16 7.61 14.75; F69 3.04 8.04 14.69; F70 3.48 5.17 14.73; F73 3.06 1.68 14.08", "the saddle": "Mo49 3.57 5.21 12.60; Mo50 2.77 7.73 12.62; Mo52 4.45 2.68 12.58; Mo57 -1.72 5.27 12.77; Mo61 0.85 5.07 12.53; Mo62 0.14 7.70 12.63; Mo63 -0.79 10.24 12.58; Mo64 1.94 2.63 12.77; Mo65 1.69 6.11 14.65; F66 1.48 5.69 16.49; F67 -0.23 5.17 14.46; F68 0.29 7.57 14.76; F69 2.79 7.76 14.75; F70 3.54 5.34 14.74; F73 1.66 3.77 14.49", "the path's end": "Mo49 3.58 5.20 12.59; Mo50 2.77 7.72 12.62; Mo52 4.45 2.67 12.59; Mo57 -1.71 5.27 12.76; Mo61 0.86 5.10 12.49; Mo62 0.13 7.71 12.63; Mo63 -0.78 10.24 12.58; Mo64 1.93 2.67 12.82; Mo65 1.72 6.02 14.65; F66 1.51 5.62 16.50; F67 -0.17 5.08 14.43; F68 0.32 7.48 14.75; F69 2.79 7.70 14.75; F70 3.59 5.31 14.73; F73 1.76 3.67 14.60"}, "notes_on_the_results": {"doubts": ["Intermediate 1 lies 0.72 eV above the path's start. No path up to it was converged, so a higher saddle may lie there.", "Another proposed path, which might be lower, came to nothing in DFT. It reacted in another way first.", "At the saddle none of the step's own bonds is clearly forming or breaking: each is either well beyond a bond's length or little changed by the unstable mode, in which F73 moves most. So it's either a very loose saddle or that of another motion on the way, such as a group's turning. Values that rest on it are this path's, and a better path may lie lower."]}, "run_times": ["search for an adatom's site with the learned potential PET-MAD and D3(BJ), 2 runs (79 atoms): 906 to 1,117 s each on 16 vCPUs (AMD EPYC).", "r²SCAN+rVV10 relaxation, with the learned potential PET-MAD choosing the steps, 4 runs (72 to 79 atoms): 192 to 490 s each on 16 vCPUs (AMD EPYC, AMD EPYC 9755).", "r²SCAN+rVV10 single point, with a search for lower electronic states, 4 runs (72 to 79 atoms): 989 to 1,224 s each on 16 vCPUs (AMD EPYC, AMD EPYC 9755).", "r²SCAN+rVV10 relaxation, with the learned potential PET-MAD choosing the steps, 15 runs (72 to 79 atoms): 315 to 2,407 s each on 32 vCPUs (AMD EPYC, AMD EPYC 9755, Intel Xeon).", "r²SCAN+rVV10 single point, with a search for lower electronic states, 15 runs (72 to 79 atoms): 367 to 610 s each on 32 vCPUs (AMD EPYC, AMD EPYC 9755, Intel Xeon, Intel Xeon 6975P-C).", "r²SCAN+rVV10 relaxations of a molecule in the DFT code, from several shapes and spins (7 atoms): 48 s on 8 vCPUs (AMD EPYC).", "starts for a second search with the learned potential PET-MAD and D3(BJ), 2 runs (79 atoms): 236 to 394 s each on 8 vCPUs (AMD EPYC).", "searches for saddles and their ends with a learned potential, and not DFT, 7 runs (79 atoms): 31 to 201 s each on one shared H100.", "single points on a second search's paths with the learned potential PET-MAD and D3(BJ), 2 runs (79 atoms): 142 to 157 s each on 4 vCPUs (AMD EPYC, Intel Xeon).", "search for the step's paths with the learned potential PET-MAD and D3(BJ), 2 runs (79 atoms): 2,206 to 2,570 s each on 16 vCPUs (AMD EPYC).", "r²SCAN+rVV10 search for saddles and their ends in the DFT code, with the learned potential PET-MAD choosing the steps, 2 runs (79 atoms): 24,608 to 44,600 s each on 32 vCPUs (AMD EPYC 9755, Intel Xeon 6975P-C).", "relaxations with the learned potential PET-MAD and D3(BJ) (72 atoms): 613 s on 8 vCPUs (AMD EPYC).", "r²SCAN+rVV10 relaxation of a molecule in the DFT code, with the learned potential PET-MAD choosing the steps, 2 runs (7 atoms): 35 to 38 s each on 8 vCPUs (AMD EPYC, AMD EPYC 9755).", "r²SCAN+rVV10 single point of a molecule in the DFT code, with a search for lower electronic states, 2 runs (7 atoms): 40 to 49 s each on 8 vCPUs (AMD EPYC, AMD EPYC 9755).", "rev-vdW-DF2 single point of a molecule in the DFT code, with a search for lower electronic states (7 atoms): 22 s on 8 vCPUs (AMD EPYC 9755).", "RPBE single point of a molecule in the DFT code, with a search for lower electronic states (7 atoms): 13 s on 8 vCPUs (AMD EPYC 9755).", "rev-vdW-DF2 single point, with a search for lower electronic states (79 atoms): 224 s on 32 vCPUs (AMD EPYC).", "RPBE single point, with a search for lower electronic states (79 atoms): 185 s on 32 vCPUs (AMD EPYC).", "rev-vdW-DF2 single points on 3 structures in the DFT code, with a search for lower electronic states (79 atoms): 1,682 s on 16 vCPUs (AMD EPYC 9755).", "RPBE single points on 3 structures in the DFT code, with a search for lower electronic states (79 atoms): 1,699 s on 16 vCPUs (AMD EPYC 9755).", "r²SCAN+rVV10 force constants by finite differences in the DFT code, 3 runs (72 to 79 atoms): 1,206 to 3,942 s each on 16 vCPUs (AMD EPYC 9755, Intel Xeon, Intel Xeon Platinum 8488C).", "r²SCAN+rVV10 force constants by finite differences in the DFT code (7 atoms): 286 s on 8 vCPUs (AMD EPYC 9755).", "r²SCAN+rVV10 force constants by finite differences in the DFT code (79 atoms): 2,863 s on 32 vCPUs (AMD EPYC).", "search for paths from an adatom's other sides with the learned potential PET-MAD and D3(BJ) (79 atoms): 1,774 s on 16 vCPUs (AMD EPYC).", "rev-vdW-DF2 single point, with a search for lower electronic states (79 atoms): 991 s on 16 vCPUs (AMD EPYC 9755).", "RPBE single point, with a search for lower electronic states (79 atoms): 1,042 s on 16 vCPUs (AMD EPYC 9755).", "relaxations with a learned potential, and not DFT (79 atoms): 2 s on one shared H100.", "r²SCAN+rVV10 rough relaxation of a proposed saddle across its mode in the DFT code, with the learned potential PET-MAD choosing the steps, 10 runs (79 atoms): 573 to 714 s each on 32 vCPUs (AMD EPYC 9755).", "r²SCAN+rVV10 rough relaxation of a proposed minimum in the DFT code, with the learned potential PET-MAD choosing the steps, 7 runs (79 atoms): 502 to 751 s each on 32 vCPUs (AMD EPYC 9755)."]}